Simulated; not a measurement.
{"formula": "NaCuRhF6", "space_group": "P4_2nm", "property": "magnetic ordering temperature, exchange couplings and magnons", "method": {"name": "r²SCAN+U (U = 3 eV on Cu) fit to collinear orders' energies, with a classical Monte Carlo", "program": "The DFT code and UppASD 6.0.2", "known_error": "Our tests had too few crystals with such spins to give its error."}, "notes": ["These values belong to the calculated collinear order, which may well not be the real one, and another order would have others.", "The couplings are from the energies of collinear orders, with the relaxed crystal held. 12 runs were made, in cells of up to 36 atoms. The k-meshes have 24 to 75 points.", "The Curie–Weiss temperature is much rougher than an ordering temperature, and can have the wrong sign where couplings compete.", "With the same couplings, quantum spins S would have mean-field and Curie–Weiss temperatures (S + 1)/S times as large as these classical ones.", "With a U the couplings and magnons may still be too strong. Classical spins order too low, which can hide that in the temperature.", "The remaining notes are on the crystal's structure and ground state.", "In our tests on five chlorides and bromides, the gap in r²SCAN with a U was up to 1.5 eV too narrow. We have tested no fluoride, whose gap may be several eV too narrow.", "r²SCAN+U can choose the wrong magnetic order, or give one to a crystal that really has none.", "Where Cu is beyond divalent, the gap and the moments can be false: r²SCAN with a U gave both to LaCuO₃, whose films are paramagnetic metals (Wang et al., arXiv:2504.07369, 2025)."], "caution": "Some of these results are doubtful; see the notes after them.", "values": {"neel_temperature_K": null}, "structure": {"cell": {"a": 4.756, "c": 9.65}, "sites": [["Na", "2a", 0, 0, 0], ["Cu", "2a", 0, 0, 0.3297], ["Rh", "2a", 0, 0, 0.6704], ["F", "4c", 0.1815, 0.1815, 0.5116], ["F", "4c", 0.2106, 0.2106, 0.8231], ["F", "4c", 0.2072, 0.2072, 0.1749]], "relaxed_in": "r²SCAN+U (U = 3 eV on Cu)", "starting_structure": "a calculated one from the Alexandria database"}, "ground_state": {"method": "r²SCAN+U", "program": "dft", "energy_above_hull_meV_per_atom": 23, "magnetic_order": "antiferromagnetic"}, "notes_on_the_results": {"notes": ["Without a U, this fit gave KCuF₃ five times its measured temperature, so with spins on Cu none of the figures below is given as a value.", "They are fitted to E = −Σ J e·e over pairs of unit vectors, so a positive J favours parallel spins. There are 4 couplings, out to 6.7 Å, which take in those of longer bonds. The fit has no separate term for one bond within that reach, at 6.73 Å, so its coupling is either missing or taken in by others. The fit misses the energies by 0.00 meV per spin, where those energies span 1.6 meV per spin. The spins are Cu 1.0 μB, by the orders' net moments.", "The chief couplings in meV, each with the first atom's number of such neighbours and how their spins lie: Cu–Cu +0.02 (4 at 4.76 Å, half opposed), −0.17 (4 at 5.88 Å, half opposed), 0.00 (4 at 5.88 Å, half opposed), −0.60 (2 at 6.73 Å, opposed).", "All of one atom's couplings add up to: Cu +1.20 meV. In such a sum each counts as positive where it favours this order. In the model, parallel spins lie 1.5 meV per spin above this order, with the structure held.", "Cooled in UppASD, the model ends in a spiral or canted state, 0.02 meV per spin below this order. That gain is 3.9% of the cooled state's energy. In that state the Cu–Cu pairs at 5.88 Å that are parallel in this order have a mean cosine of −0.14, and the Cu–Cu pairs at 5.88 Å that are opposed in this order have a mean cosine of −0.14.", "In a classical Monte Carlo (UppASD) the cooled state orders at 0.51 K, against 4.8 K in mean field. That state isn't the collinear order that was calculated. Many other orders have almost the same energy, and the order in which the simulated sample began may only be frozen in, so the Monte Carlo's figure is an upper bound. The Curie–Weiss temperature is −7.0 K for these classical spins."]}, "run_times": {"this_property": ["r²SCAN+U single point, 4 runs (36 atoms, spin-polarised): from 25 s to 83 s (both of those: 24 k-points) on 16 vCPUs (Intel Xeon), summing to 3.0 min.", "r²SCAN+U single point, 8 runs (spin-polarised): from 27 s (18 atoms, 75 k-points) to 1.8 min (36 atoms, 32 k-points) on 4 vCPUs (Intel Xeon), summing to 9.1 min.", "UppASD, classical Heisenberg Monte Carlo temperature scan with the model's ground state (4 spins and 28 couplings per cell, supercells of some thousands of spins): 26 s on 16 vCPUs (Intel Xeon).", "Together these used 90 vCPU-minutes."]}}